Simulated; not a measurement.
{"material": "amorphous Al₀.₅Ba₀.₅O₀.₇₆N₀.₃₃ on GaN", "family": "amorphous insulators on GaN and silicon carbide", "design": {"channel": "GaN", "host": "Ba", "guest": "Al", "share": 0.5, "nitrogen": 0.3}, "what": "one cell of amorphous Al₀.₅Ba₀.₅O₀.₇₆N₀.₃₃", "formula": "Al26Ba26N18O38", "method": "Quenched from the melt with the learned potential PET-MAD, which also gave the vibrations, and relaxed with its cell in r²SCAN (our DFT code). The gap with vibrations is from one snapshot, so its difference from the gap at rest is noisy. A gap is at Γ. It passes over one filled level for every 20 anions, and up to as many empty ones that are spread over fewer than ten atoms. The optical permittivity is from r²SCAN in VASP.", "check_against_measurements": {"summary": "Barriers for holes were compared with 18 photoemission values from three groups, mostly of simple oxides on GaN. A change of insulator within one group's values was 0.63 eV off, against 1.03 eV for predicting no change, but among the metal oxides alone it was hardly better than predicting no change. Barriers for electrons failed the same check (1.6 eV off, no better than no change), and oxynitrides, the interface's own dipole and the other properties are unchecked.", "properties": {"barrier for holes": {"bar": "missed, with an error in a change of 0.63 eV, where 0.5 was allowed and predicting no change gives 1.03", "least_change_taken_as_resolved": "0.65 eV"}}, "failed": {"barrier for electrons": "an error in a change of 1.63 eV, against a bar of 0.50 and 1.60 for predicting no change"}}, "known_limit": "Against 12 measured cases on GaN and SiC, ten of this method's conduction edges were within about 0.8 eV, as often high as low. MgO's was about 3 eV too low, and that of an oxide of Al and Ti 1.5 eV too high. So a change in the barrier for electrons between insulators was no better than predicting none.", "caveats": ["By our own rule, a cell is partly crystallised if its cations' strongest Bragg peak is over half a perfect crystal's. Glassy ones have 0.15 to 0.4 of it, and some lie between.", "The hybrid's gaps of these glasses can miss those of real films by about 2 eV either way. Silica's is 9.9 eV against a measured 8.9 (Afanas'ev and Stesmans, 2000), and MgO's barriers on GaN are 2.3 eV for holes and 0.1 for electrons, against a measured 1.2 and 2.8 (Supardan and colleagues, 2019)."], "quench_ps": 13.8, "partly_crystallised": false, "gap_ev": {"r2scan": 1.2, "hse06": 1.879, "dielectric_dependent_pbe0": 2.756, "dielectric_dependent_pbe0_with_vibrations": 2.688}, "cations": {"Al": {"anions_around": 4.0, "median_bond_angstrom": 1.833}, "Ba": {"anions_around": 5.115, "median_bond_angstrom": 2.733}}, "largest_force_left_ev_angstrom": 0.051, "structure_from_learned_potential": {"lattice_angstrom": [[12.571, 0.0, 0.0], [0.0, 12.571, 0.0], [0.0, 0.0, 12.571]], "sites_fractional": [["N", 0.0912, 0.7093, 0.7489], ["O", 0.6899, 0.3525, 0.3048], ["O", 0.6581, 0.5633, 0.9724], ["Ba", 0.172, 0.6783, 0.9709], ["N", 0.862, 0.7799, 0.2238], ["O", 0.7434, 0.0762, 0.685], ["Ba", 0.5532, 0.0717, 0.555], ["Ba", 0.8881, 0.0782, 0.8502], ["Al", 0.472, 0.5233, 0.4828], ["O", 0.3556, 0.3836, 0.2288], ["Al", 0.7469, 0.5642, 0.4376], ["O", 0.5063, 0.9351, 0.0126], ["N", 0.9886, 0.9141, 0.0967], ["Ba", 0.4082, 0.0034, 0.844], ["Ba", 0.4235, 0.3091, 0.6854], ["Ba", 0.6552, 0.359, 0.9155], ["Al", 0.4222, 0.8291, 0.0559], ["Ba", 0.1513, 0.1855, 0.3203], ["N", 0.3103, 0.5649, 0.8023], ["O", 0.372, 0.4329, 0.4329], ["Al", 0.3843, 0.4574, 0.9002], ["Al", 0.0301, 0.9598, 0.412], ["Al", 0.0184, 0.114, 0.5448], ["Ba", 0.1988, 0.9415, 0.1016], ["N", 0.125, 0.4795, 0.7001], ["N", 0.9206, 0.0122, 0.4975], ["Al", 0.2055, 0.4528, 0.821], ["O", 0.2502, 0.2041, 0.6372], ["O", 0.2436, 0.7489, 0.3791], ["N", 0.7772, 0.5705, 0.2956], ["Al", 0.0083, 0.8179, 0.2204], ["O", 0.5295, 0.1561, 0.7502], ["O", 0.4712, 0.5089, 0.6198], ["O", 0.6944, 0.1224, 0.9008], ["Ba", 0.3467, 0.9311, 0.3787], ["N", 0.0253, 0.8186, 0.3801], ["Al", 0.5401, 0.5827, 0.0456], ["N", 0.2951, 0.3425, 0.8653], ["O", 0.7883, 0.8769, 0.017], ["Al", 0.1981, 0.618, 0.7116], ["N", 0.6084, 0.5043, 0.4319], ["O", 0.3153, 0.5821, 0.2415], ["O", 0.511, 0.7202, 0.0421], ["Ba", 0.694, 0.5638, 0.695], ["Al", 0.9674, 0.0553, 0.1616], ["Al", 0.104, 0.6993, 0.3478], ["Al", 0.2693, 0.4699, 0.3298], ["N", 0.1425, 0.0416, 0.492], ["Ba", 0.6391, 0.7866, 0.8976], ["O", 0.0355, 0.0262, 0.2845], ["Ba", 0.6453, 0.056, 0.0749], ["N", 0.9491, 0.6994, 0.9489], ["Al", 0.414, 0.4988, 0.1736], ["Al", 0.9636, 0.2771, 0.0421], ["O", 0.1344, 0.4806, 0.9407], ["O", 0.9458, 0.884, 0.8379], ["Ba", 0.4701, 0.2776, 0.348], ["Ba", 0.5533, 0.7374, 0.2976], ["O", 0.1978, 0.5579, 0.4281], ["O", 0.6478, 0.2552, 0.5016], ["Ba", 0.1645, 0.3646, 0.5381], ["Ba", 0.9504, 0.4818, 0.8647], ["Al", 0.6405, 0.0756, 0.78], ["Al", 0.2863, 0.6549, 0.4739], ["Ba", 0.8062, 0.8841, 0.5998], ["O", 0.7734, 0.4045, 0.7719], ["O", 0.5258, 0.8955, 0.4527], ["O", 0.8024, 0.6877, 0.4731], ["O", 0.4249, 0.653, 0.4556], ["Ba", 0.2134, 0.3609, 0.0754], ["O", 0.3622, 0.1326, 0.451], ["Al", 0.8367, 0.9014, 0.149], ["Ba", 0.1453, 0.203, 0.8109], ["O", 0.99, 0.6108, 0.3591], ["O", 0.0037, 0.1476, 0.6803], ["Ba", 0.9821, 0.6075, 0.5781], ["O", 0.531, 0.6776, 0.7517], ["O", 0.5016, 0.4564, 0.8201], ["O", 0.1566, 0.3882, 0.3058], ["Ba", 0.8239, 0.6065, 0.0866], ["Ba", 0.8282, 0.1382, 0.3663], ["O", 0.5813, 0.9449, 0.7623], ["N", 0.82, 0.0412, 0.187], ["Al", 0.2736, 0.7216, 0.2354], ["N", 0.0342, 0.1798, 0.1189], ["Al", 0.8693, 0.6902, 0.3379], ["O", 0.8586, 0.698, 0.7178], ["O", 0.2594, 0.6935, 0.6043], ["O", 0.3276, 0.982, 0.6292], ["O", 0.3092, 0.8531, 0.9688], ["O", 0.9663, 0.2663, 0.905], ["Al", 0.6853, 0.3744, 0.4456], ["Al", 0.2692, 0.092, 0.5555], ["Ba", 0.8276, 0.2663, 0.6404], ["Al", 0.6543, 0.4904, 0.2766], ["O", 0.9996, 0.2344, 0.4638], ["Al", 0.962, 0.74, 0.8076], ["N", 0.3669, 0.8248, 0.1937], ["Ba", 0.4551, 0.8049, 0.6197], ["O", 0.9179, 0.3989, 0.0865], ["N", 0.1308, 0.7344, 0.1986], ["Ba", 0.1438, 0.8782, 0.6472], ["Ba", 0.9472, 0.4201, 0.2956], ["Al", 0.9249, 0.8401, 0.9767], ["O", 0.7998, 0.4446, 0.5011], ["Al", 0.4469, 0.5675, 0.7445], ["N", 0.5529, 0.5403, 0.1913], ["N", 0.4123, 0.5021, 0.0306]]}, "structure_after_r2scan": {"lattice_angstrom": [[12.475, -0.076, 0.083], [-0.076, 12.301, -0.04], [0.083, -0.04, 12.957]], "sites_fractional": [["N", 0.0975, 0.7144, 0.7495], ["O", 0.6826, 0.3363, 0.2996], ["O", 0.6586, 0.5605, 0.9701], ["Ba", 0.1782, 0.6867, 0.9597], ["N", 0.8737, 0.782, 0.2453], ["O", 0.7344, 0.0812, 0.6891], ["Ba", 0.5458, 0.0826, 0.5804], ["Ba", 0.8954, 0.0763, 0.8281], ["Al", 0.4663, 0.524, 0.4855], ["O", 0.3361, 0.3962, 0.2256], ["Al", 0.7299, 0.5552, 0.4335], ["O", 0.5137, 0.9466, 0.019], ["N", 0.9868, 0.9042, 0.093], ["Ba", 0.4077, 0.0095, 0.866], ["Ba", 0.4253, 0.3129, 0.6908], ["Ba", 0.6474, 0.347, 0.9072], ["Al", 0.4294, 0.8368, 0.0636], ["Ba", 0.14, 0.184, 0.3173], ["N", 0.3129, 0.5692, 0.8016], ["O", 0.3538, 0.4491, 0.4336], ["Al", 0.385, 0.4643, 0.8976], ["Al", 0.03, 0.9436, 0.4246], ["Al", 0.0041, 0.1193, 0.5292], ["Ba", 0.2053, 0.9505, 0.114], ["N", 0.1317, 0.4744, 0.7007], ["N", 0.9106, 0.0096, 0.4867], ["Al", 0.2082, 0.454, 0.8194], ["O", 0.2635, 0.2108, 0.6111], ["O", 0.291, 0.7886, 0.3907], ["N", 0.7643, 0.564, 0.2939], ["Al", 0.0138, 0.8309, 0.2202], ["O", 0.5384, 0.1747, 0.783], ["O", 0.4755, 0.5089, 0.6188], ["O", 0.7099, 0.1085, 0.9072], ["Ba", 0.4115, 0.9491, 0.3731], ["N", 0.0489, 0.7994, 0.4602], ["Al", 0.5409, 0.5797, 0.0428], ["N", 0.2971, 0.3424, 0.8638], ["O", 0.7863, 0.8343, 0.0348], ["Al", 0.201, 0.6182, 0.7092], ["N", 0.5925, 0.4895, 0.4176], ["O", 0.3261, 0.6018, 0.2468], ["O", 0.5155, 0.7221, 0.0514], ["Ba", 0.7003, 0.5639, 0.7034], ["Al", 0.9633, 0.0396, 0.1656], ["Al", 0.093, 0.6952, 0.3652], ["Al", 0.261, 0.4862, 0.3275], ["N", 0.1306, 0.0507, 0.4854], ["Ba", 0.6393, 0.7918, 0.8991], ["O", 0.0341, 0.9714, 0.2813], ["Ba", 0.652, 0.0756, 0.0821], ["N", 0.9549, 0.6864, 0.9455], ["Al", 0.4053, 0.5058, 0.1681], ["Al", 0.9696, 0.258, 0.0497], ["O", 0.1379, 0.4851, 0.936], ["O", 0.9381, 0.8804, 0.8523], ["Ba", 0.4522, 0.2909, 0.3436], ["Ba", 0.5458, 0.7153, 0.2844], ["O", 0.1941, 0.5959, 0.4117], ["O", 0.6304, 0.2459, 0.496], ["Ba", 0.1536, 0.3678, 0.5309], ["Ba", 0.9519, 0.4724, 0.8686], ["Al", 0.6417, 0.0779, 0.7924], ["Al", 0.2967, 0.676, 0.471], ["Ba", 0.7875, 0.8758, 0.5749], ["O", 0.7757, 0.3947, 0.7741], ["O", 0.5911, 0.9168, 0.4792], ["O", 0.7885, 0.6787, 0.4702], ["O", 0.4382, 0.66, 0.4609], ["Ba", 0.2099, 0.3615, 0.0621], ["O", 0.3386, 0.1391, 0.4096], ["Al", 0.8319, 0.884, 0.1539], ["Ba", 0.1486, 0.207, 0.7794], ["O", 0.9787, 0.6052, 0.3608], ["O", 0.9969, 0.1667, 0.6591], ["Ba", 0.9796, 0.6224, 0.5763], ["O", 0.5353, 0.6845, 0.7476], ["O", 0.5032, 0.4639, 0.8183], ["O", 0.147, 0.399, 0.3225], ["Ba", 0.8224, 0.6009, 0.0854], ["Ba", 0.7953, 0.1132, 0.3685], ["O", 0.5699, 0.9513, 0.773], ["N", 0.8151, 0.0276, 0.1861], ["Al", 0.2798, 0.7457, 0.256], ["N", 0.0335, 0.1676, 0.1386], ["Al", 0.8578, 0.6755, 0.3377], ["O", 0.8595, 0.698, 0.7224], ["O", 0.2709, 0.6865, 0.6036], ["O", 0.3439, 0.9904, 0.5825], ["O", 0.3168, 0.8598, 0.979], ["O", 0.995, 0.2438, 0.9189], ["Al", 0.6726, 0.3621, 0.4367], ["Al", 0.2659, 0.0972, 0.5264], ["Ba", 0.8169, 0.2668, 0.6278], ["Al", 0.6472, 0.476, 0.2703], ["O", 0.9782, 0.2375, 0.4474], ["Al", 0.9652, 0.7393, 0.8088], ["N", 0.3742, 0.8428, 0.1956], ["Ba", 0.4709, 0.8119, 0.6148], ["O", 0.9168, 0.3822, 0.0854], ["N", 0.1343, 0.7511, 0.2335], ["Ba", 0.157, 0.8721, 0.6207], ["Ba", 0.9393, 0.4053, 0.2976], ["Al", 0.9243, 0.8275, 0.9813], ["O", 0.7822, 0.4364, 0.4948], ["Al", 0.4486, 0.5725, 0.7404], ["N", 0.5513, 0.528, 0.1823], ["N", 0.4063, 0.5056, 0.0279]]}, "run_times": ["r²SCAN and HSE06 on the channel's crystal in our DFT code (4 atoms): 11 s on 16 vCPUs (Intel Xeon).", "melt, quench and vibrations of the glass with PET-MAD, 6 runs (108 atoms): 1,152 to 2,392 s each on 4 vCPUs (AMD EPYC, Intel Xeon).", "r²SCAN relaxation of the glass in our DFT code, 6 runs (108 atoms): 239 to 1,113 s each on 16 vCPUs (AMD EPYC, Intel Xeon).", "levels of the glass in our DFT code, once with HSE06 and twice with dielectric-dependent PBE0, 6 runs (108 atoms): 240 to 511 s each on 16 vCPUs (AMD EPYC, Intel Xeon).", "melt and quench of the insulator on the channel with PET-MAD, 10 runs (293 atoms): 1,005 to 2,079 s each on 16 vCPUs (AMD EPYC, Intel Xeon).", "r²SCAN relaxation of the stack in our DFT code, 10 runs (383 atoms): 418 to 1,424 s each on 16 vCPUs (AMD EPYC, Intel Xeon)."]}